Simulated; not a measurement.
{"formula": "RbGe3NbO9", "space_group": "P-6c2", "property": "effective masses", "method": {"name": "r²SCAN without spin–orbit coupling or phonons, as the bare bands' conductivity masses, averaged over each edge's carriers at 300 K", "program": "The DFT code and BoltzTraP2 26.3.1", "known_error": "We have no test on bands as narrow as its holes', whose masses depend strongly on the functional, and whose real carriers often hop as small polarons, while in our tests the electrons' masses of 12 semiconductors were 8% off HSE06's."}, "notes": ["A carrier's mass is the harmonic mean over directions.", "The distance to the next band is the least at one k-point, among the states within 0.1 eV of the edge.", "The remaining notes are on the crystal's structure and ground state.", "In a wide-gap oxide of Ti, V, Nb, Ta, Mo or W, the gap in r²SCAN is typically 0 to 15% below the measured edge of absorption, by our tests."], "structure": {"cell": {"a": 7.072, "c": 10.218}, "sites": [["Rb", "2a", 0, 0, 0], ["Ge", "6k", 0.4539, 0.0442, 0.25], ["Nb", "2c", "1/3", "2/3", 0], ["O", "6k", 0.4031, 0.2641, 0.25], ["O", "12l", 0.1059, 0.4359, 0.1105]], "relaxed_in": "r²SCAN", "starting_structure": "a measured one from the Crystallography Open Database"}, "values": {"electron_mass_mₑ": 1.5, "electron_masses_by_direction_mₑ": {"in the ab plane": 4.8, "along c": 0.65}, "electron_density_of_states_mass_mₑ": 2.2, "effective_density_of_conduction_states_at_300_K_per_cm3": 8.3e+19, "conduction_bottom_at": "Γ", "distance_to_the_next_conduction_band_eV": 0.03, "hole_mass_mₑ": 3.4, "hole_masses_by_direction_mₑ": {"in the ab plane": 14, "along c": 1.4}, "hole_density_of_states_mass_mₑ": 8.5, "effective_density_of_valence_states_at_300_K_per_cm3": 6.2e+20, "valence_top_at": "M", "distance_to_the_next_valence_band_eV": 0.01}, "ground_state": {"method": "r²SCAN", "program": "dft", "energy_above_hull_meV_per_atom": 10, "magnetic_order": "none"}, "run_times": {"this_property": ["r²SCAN single point with band energies, 5 runs (28 atoms, 48 k-points): from 15 s (bands at 21 k-points) to 76 s (bands at 320 k-points) on 16 vCPUs (AMD EPYC), summing to 4.6 min.", "BoltzTraP2, band interpolation and Boltzmann transport (28 atoms, 12 bands, 334 irreducible k-points): 5 s on 4 vCPUs (AMD EPYC).", "Together these used 73 vCPU-minutes."]}}